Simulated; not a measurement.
{"formula": "Cu2SO4", "space_group": "Fddd", "property": "vacancy", "of": {"defect": "O vacancy", "charge": 0}, "method": {"name": "r²SCAN+rVV10 supercell, relaxed in a fixed cell", "program": "dft", "known_error": "In 25 pure metals the vacancy's energy was 0.3 eV from the measured one on average and up to 1.1 eV off, and O's in twelve oxides 0.8 eV and up to 1.9; no alloy or metallic compound was checked, and of magnetic compounds only two oxides, whose O vacancies were 0.3 and 0.9 eV too high."}, "notes": ["It is in a supercell of 84 atoms that repeats every 10.0 Å.", "In the compound the chemical potential of O is at most its element's, and wherever it is lower, the vacancy costs less by as much.", "Only the neutral defect was calculated, though in a crystal with a gap a charged one may cost less.", "The remaining notes are on the crystal's structure and ground state.", "r²SCAN binds monovalent Cu in oxides too weakly against divalent Cu and the metal, by about 0.1 eV for each Cu atom in our test against measurement. So it makes Cu₂O unstable against CuO and Cu, though the real one is stable.", "r²SCAN+rVV10 puts Cu's and Ag's filled d levels too high, so such a compound's gap is typically 0.8 to 1.5 eV too narrow, and can close."], "structure": {"origin_choice": 2, "cell": {"a": 4.298, "b": 10.918, "c": 14.479}, "sites": [["Cu", "16g", 0.125, 0.125, 0.4303], ["S", "8a", 0.125, 0.125, 0.125], ["O", "32h", 0.0709, 0.2971, 0.4355]], "relaxed_in": "r²SCAN+rVV10", "starting_structure": "a calculated one from the Materials Project"}, "values": {"formation_energy_with_its_atom_put_in_its_element_eV": 2.69, "the_same_with_no_atom_moved_eV": 3.45, "element_as": "O₂ molecules", "change_of_net_moment_muB": 0.0}, "ground_state": {"method": "r²SCAN+rVV10", "program": "dft", "energy_above_hull_meV_per_atom": 86, "magnetic_order": "none"}, "notes_on_the_results": {"notes": ["Relaxing moves the nearest atom, S, by 0.32 Å inwards. The distances that shorten by 0.4 Å or more, to under 3.6 Å, are 1 Cu–S from 3.04 to 2.33 Å, 1 Cu–O from 4.06 to 3.36 Å and 1 Cu–O from 3.96 to 3.43 Å.", "The crystal's gap in r²SCAN+rVV10 is 1.56 eV, and the vacancy leaves no level deep in it, and no free electrons or holes. Its filled levels lie in the valence band or near it, so any electrons that it frees lie that low, which doesn't rule out a deep donor.", "A learned potential (PET-OMat) gave DFT its first guess, and found no other low minimum by pushing the atoms around this vacancy. From the undistorted crystal, DFT reached the same energy."]}, "run_times": {"this_property": ["The learned potential PET-OMat, relaxations of a supercell with a vacancy (83 atoms, 1 defect position): 2.4 min on 16 vCPUs (AMD EPYC).", "r²SCAN+rVV10 relaxation in a fixed cell, 3 runs (9 k-points): from 66 s (84 atoms, 6 steps) to 2.2 min (83 atoms, 8 steps) on 16 vCPUs (Intel Xeon), summing to 4.9 min.", "r²SCAN+rVV10 single point, 6 runs (83 atoms): from 43 s (9 k-points) to 85 s (9 k-points, spin-polarised) on 16 vCPUs (Intel Xeon), summing to 6.6 min.", "r²SCAN+rVV10 single point, 2 runs (14 atoms): 20 s (108 k-points) and 25 s (54 k-points) on 4 vCPUs (Intel Xeon).", "Together these used 3.7 vCPU-hours.", "Its runs, timed or not, include those on the perfect crystal, but not any shared ones behind its element's energy."]}}